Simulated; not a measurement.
{"formula": "BaC2", "space_group": "I4/mmm", "property": "relaxed structure and ground state", "method": {"name": "r²SCAN", "program": "VASP 6.6.1", "in_general": "The crystal is relaxed with density functional theory in VASP, a plane-wave PAW code, using r²SCAN, a meta-GGA functional, with spin. DFT starts from a learned potential's guess (PET-MAD or PET-OMat) where that lies near the starting structure, and from the starting structure too where the guess goes far. A few collinear magnetic orders are tried wherever a moment survives, and the relaxation keeps the starting symmetry unless such an order lowers it. All this is at 0 K, for perfectly ordered crystals, without zero-point energy, spin–orbit coupling, a Hubbard U or long-range dispersion forces. VASP gives the energies, forces and stresses, and our own optimiser moves the atoms and the cell, with the stress corrected for the finite cutoff."}, "values": {"volume_Å3_per_atom": 23.14, "density_g_per_cm3": 3.86, "formation_energy_eV_per_atom": -0.083, "cohesive_energy_eV_per_atom": 5.84, "band_gap_eV": 1.93, "least_direct_gap_eV": 2.62, "magnetic_order": "none"}, "structure": {"cell": {"a": 4.378, "c": 7.244}, "sites": [["Ba", "2a", 0, 0, 0], ["C", "4e", 0, 0, 0.4134]], "relaxed_in": "r²SCAN", "starting_structure": "a calculated one from the Materials Project", "before_relaxation": {"space_group": "I4/mmm", "cell": {"a": 4.407, "c": 7.269}, "sites": [["Ba", "2a", 0, 0, 0], ["C", "4e", 0, 0, 0.413]]}}, "notes_on_the_results": {"notes": ["Relaxed BaC₂: space group I4/mmm, 3 atoms in the primitive cell, 23.14 Å³ per atom, 3.86 g/cm³", "Neighbours: Ba has 10 C (2 at 2.99 and 8 at 3.16 Å). C has 1 C at 1.25 Å and 5 Ba (1 at 2.99 and 4 at 3.16 Å).", "Formation energy: −0.083 eV per atom, from bcc Ba (space group Im-3m) and graphite (space group P6_3/mmc).", "Cohesive energy: 5.84 eV per atom, from free atoms. The elements' own are Ba 2.03, C 7.61.", "Magnetism: no moments survive from a start with parallel spins.", "Band gap (r²SCAN): 1.93 eV, indirect, from a point near k = (0.3, 0.03, 0.58) to the zone-boundary point k = (0.5, 0.5, 0). The least direct gap is 2.62 eV, at the zone-boundary point k = (0.5, 0.5, 0). Here k is in the reciprocal axes of the conventional cell."]}, "run_times": {"this_calculation": ["VASP, r²SCAN single point, 2 runs (3 atoms): 18 s (75 k-points, spin-polarised, light settings) and 27 s (7×7×7 k-mesh) on 4 vCPUs (Intel Xeon).", "The learned potential PET-OMat, finite-difference Hessian to precondition DFT's relaxation (3 atoms): 9 s on 4 vCPUs (Intel Xeon).", "VASP, r²SCAN relaxation (3 atoms, 75 k-points, 3 steps): 40 s on 4 vCPUs (Intel Xeon).", "VASP, r²SCAN single point with band energies (3 atoms, 128 k-points, bands at 129 k-points): 53 s on 4 vCPUs (Intel Xeon).", "Together these used 9.8 vCPU-minutes."]}}